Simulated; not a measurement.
{"formula": "BiPtTe", "space_group": "P2_13", "property": "phonon-limited electrical resistivity", "method": {"name": "Harmonic phonons and their coupling to the electrons by linear response in PBEsol, with spin–orbit coupling, and then the Boltzmann equation, whose result our own script scales to the converged plasma energy", "program": "dft", "known_error": "In our tests on 16 heavy metals it gave 0.6 to 1.3 times the measured resistivities, and typically 0.85 times."}, "notes": ["The mesh of phonons stands for a supercell 12 Å wide. The electrons' smearing of 0.4 eV, with which the phonons were calculated, can hide a weak charge-density wave. For the sums over the Fermi surface, the phonons and their coupling were interpolated onto a much denser mesh.", "The wire is a square one along an edge of the cubic cell, whose walls scatter every electron diffusely. Wires in other directions may differ: in our two tests on cubic metals, they gave up to 7% more in NiAl, and about twice as much in ReO₃.", "In our tests on 19 superconductors, which were without spin–orbit coupling, λ in PBEsol missed the value inferred from experiment by a factor of 1.4 on average.", "It's in PBEsol since we don't run r²SCAN's linear response with spin–orbit coupling."], "caution": "Some of these results are doubtful; see the notes after them.", "values": {"resistivity_300K_microohm_cm": 48, "resistivity_rise_300K_percent_per_K": 0.34, "resistivity_77K_microohm_cm": 10, "resistivity_of_8nm_wire_along_best_of_three_axes_300K_microohm_cm": 80, "current_weighted_mean_free_path_300K_nm": 4.9, "drude_lifetime_300K_fs": 7.6, "electronic_thermal_conductivity_by_wiedemann_franz_300K_W_per_m_K": 15, "plasma_energy_eV": 3.7, "root_mean_square_fermi_speed_1e6_m_per_s": 0.5, "states_of_both_spins_at_fermi_level_per_eV_per_atom": 0.51, "electron_phonon_coupling_lambda": 0.59, "transport_electron_phonon_coupling": 0.56, "phonon_energy_below_which_half_of_the_transport_coupling_lies_meV": 7.5, "phonon_energy_below_which_half_of_the_resistivity_at_77K_lies_meV": 7.1}, "structure": {"cell": {"a": 6.69}, "sites": [["Bi", "4a", 0.3688, 0.3688, 0.3688], ["Pt", "4a", 0.0043, 0.0043, 0.0043], ["Te", "4a", 0.6268, 0.6268, 0.6268]], "relaxed_in": "r²SCAN+rVV10", "starting_structure": "a calculated one from the Materials Project"}, "ground_state": {"method": "r²SCAN+rVV10", "program": "dft", "energy_above_hull_meV_per_atom": 0, "magnetic_order": "none"}, "notes_on_the_results": {"notes": ["The values aren't for the structure given, but for the one to which it relaxes again in PBEsol without dispersion forces or spin–orbit coupling, where its volume is 1.2% smaller.", "In μΩ cm, the resistivity is 1207 times the transport coupling, λ_tr, over the square of the plasma energy in eV, times 0.99 for how fully 300 K excites the phonons, and times 0.96 for the rest: the current favours the states that scatter least, and the bands change within kT of the Fermi level. The rise with temperature and the value at 77 K are by Ziman's formula, which at 77 K lay 10 to 80% above the full Boltzmann equation in our tests.", "The mean free path isn't scaled to the converged plasma energy, and its convergence with the mesh for the Fermi surface wasn't checked. With an eighth of the points on the mesh for the Fermi surface, the resistivity comes out 4% lower, and the wire's differs by 2%. The full mesh's density of states is within 3% of the converged one. The phonons' own mesh wasn't refined. At q = (0.5, 0, 0) and q = (0.5, 0.5, 0.5) in the reciprocal axes of the cell that is given, where a distortion would double the primitive cell, the phonons are merely interpolated, so an instability there could be missed.", "The remaining notes are on the crystal's structure and ground state.", "An estimate puts this formula's other structure higher. It rests on a stored DFT result in the DFT code's r²SCAN, shifted by a fit to the scale of the DFT code's r²SCAN+rVV10. Only the shift depends on a structure that a learned potential relaxed."]}, "run_times": {"this_property": ["PBEsol single point, 2 runs (12 atoms): 6 s (32 k-points) and 12 s (432 k-points) on 4 vCPUs (Intel Xeon 6975P-C).", "PBEsol relaxation (12 atoms, 128 k-points, 5 steps): 22 s on 4 vCPUs (Intel Xeon Platinum 8488C).", "PBEsol+SOC DFPT electron–phonon coupling with its ground state, Boltzmann resistivity and Eliashberg equations (12 atoms, 108 k-points, 4-point q-mesh, 2,048-point fine k- and q-mesh): 99 min on 60 vCPUs (Intel Xeon).", "Together these used 99 vCPU-hours."]}}